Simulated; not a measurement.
{"formula": "CaNi5", "space_group": "P6/mmm", "property": "surface energy and work function", "of": {"face": "(1 0 -1 1)", "terminations": ["half a plane of Ni, with Ni at 0.48 Å and Ni at 0.95 Å beneath it as cut", "half a plane of Ni, with CaNi2 at 0.95 Å beneath it as cut"]}, "method": {"name": "r²SCAN on a slab", "program": "dft", "known_error": "In our r²SCAN tests on four faces of Fe and Ni, work functions were 0.25 to 1.0 eV too low, and Fe's mean surface energy matched measurement; other magnets' are untested."}, "notes": ["The slab was started in the crystal's magnetic order, and no other was tried at the face.", "The surface stress is rough: in our test on one face of a metal, it went from 0.8 to 1.9 N/m with the mesh and the thickness.", "The moments are sizes, for each element's outermost atoms, however deep those lie. Each is within a sphere whose radius is about 0.4 of its atom's shortest bond, so a change in that bond at the face changes the value by that alone.", "The cut leaves half of one plane on each side, and a face that ends in a whole plane can have very different values.", "The cut breaks 33.9 Ni–Ni (2.40 to 2.82 Å) and 30.3 Ca–Ni (2.82 to 3.12 Å) bonds per nm², for the two new faces together.", "The slab's two sides differ, so its energy and stress are their means, and any pair of numbers is in the order of the terminations.", "The slab is bare and stoichiometric. A learned potential (PET-OMat) chose its cut and starting positions, from which r²SCAN relaxed it, with its middle held. A reconstruction may have been missed, and no other thickness was tried.", "The remaining notes are on the crystal's structure and ground state.", "r²SCAN can give a metal moments that are too large, or that the real one lacks, and can choose the wrong order."], "values": {"mean_surface_energy_J_per_m2": 1.91, "work_function_eV": [4.23, 3.69], "mean_tensile_surface_stress_averaged_over_directions_N_per_m": 1.3, "outer_atoms_move_out_from_slab_middle_A": [{"Ni": -0.17}, {"Ni": -0.23}], "moment_within_spheres_of_topmost_atoms_μB": [{"Ni": 0.81}, {"Ni": 0.69}], "their_moment_within_spheres_in_the_crystal_μB": [{"Ni": 0.57}, {"Ni": 0.57}]}, "structure": {"cell": {"a": 4.885, "c": 3.887}, "sites": [["Ca", "1a", 0, 0, 0], ["Ni", "2c", "1/3", "2/3", 0], ["Ni", "3g", 0.5, 0, 0.5]], "relaxed_in": "r²SCAN", "starting_structure": "a calculated one from the Materials Project", "slab": {"atoms": 48, "thickness_A": 11.4, "surface_cell": {"a": 6.24, "b": 9.31, "gamma": 74.9}}}, "ground_state": {"method": "r²SCAN", "program": "dft", "energy_above_hull_meV_per_atom": 1, "magnetic_order": "ferromagnetic"}, "notes_on_the_results": {"notes": ["Another cut of this face gives 1.9 J/m², as the mean of its two sides.", "Another cut of this face gives 1.98 J/m²."]}, "run_times": {"this_property": ["The learned potential PET-OMat, first guess at the structure, which DFT may not use (6 atoms): 10 s on 4 vCPUs (Intel Xeon).", "The learned potential PET-OMat, screening and relaxations of candidate slabs, 3 runs (at most 96 atoms): from 41 s (1 face) to 2.6 min (12 faces) on 16 vCPUs (Intel Xeon), summing to 4.1 min.", "r²SCAN relaxation in a fixed cell, 5 runs (spin-polarised, cell with vacuum): from 29 s (18 atoms, 64 k-points, 4 steps) to 7.7 min (48 atoms, 24 k-points, 4 steps) on 16 vCPUs (AMD EPYC), summing to 16 min.", "r²SCAN single point, 7 runs (spin-polarised): from 30 s (18 atoms, 144 k-points, cell with vacuum) to 9.9 min (48 atoms, 54 k-points, cell with vacuum) on 16 vCPUs (AMD EPYC), summing to 24 min.", "r²SCAN single point, 2 runs (6 atoms, spin-polarised): 25 s (2,448 k-points) and 89 s (2,688 k-points) on 4 vCPUs (AMD EPYC).", "Together these used 12 vCPU-hours.", "These runs were for 5 cuts of its faces together."]}}